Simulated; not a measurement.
{"formula": "CuAm2(SO4)2(TeO3)2", "space_group": "P-1", "property": "magnetic ordering temperature, exchange couplings and magnons", "method": {"name": "r²SCAN+U (U = 3 eV on Cu) fit to collinear orders' energies, with a classical Monte Carlo", "program": "The DFT code and UppASD 6.0.2", "known_error": "Our tests had too few crystals with such spins to give its error."}, "notes": ["These values belong to the calculated collinear order, which may well not be the real one, and another order would have others.", "The couplings are from the energies of collinear orders, with the relaxed crystal held. 23 runs were made, in cells of up to 42 atoms. The k-meshes have 30 to 80 points.", "The Curie–Weiss temperature is much rougher than an ordering temperature, and can have the wrong sign where couplings compete.", "With a U the couplings and magnons may still be too strong. Classical spins order too low, which can hide that in the temperature.", "The remaining notes are on the crystal's structure and ground state.", "Nearly all the compounds of Am from which the hull is built are copies of like elements' compounds, so a missing competing phase is likelier than usual.", "A partly filled 5f shell has several states in r²SCAN, and a calculation can end in one that is up to 0.1 eV per atom above the lowest, with another gap and another ranking of the magnetic orders. In our tests against measurement, r²SCAN bound trivalent americium too weakly, by about 0.8 eV for each Am atom, and tetravalent by 0.4. So it can make americium divalent where it really isn't.", "The ground state's moments on americium are the spins alone, without the orbital moments that spin–orbit coupling brings. In trivalent americium, the usual kind, the orbital moment cancels the spin, so americium may really have no moment.", "r²SCAN puts the filled 5f levels of americium too high and the empty ones too low, so the real gap may be much wider than r²SCAN's, as it was by 1.5 to 2 eV in our tests of three dioxides.", "The ground state's two gaps alone don't show whether spin–orbit coupling has inverted the bands.", "With spin–orbit coupling a gap in r²SCAN+U is usually too narrow, unless the bands are inverted, so it needn't be nearer the real one than the gap without.", "r²SCAN+U can choose the wrong magnetic order, or give one to a crystal that really has none."], "caution": "Some of these results are doubtful; see the notes after them.", "values": {"curie_temperature_K": null}, "structure": {"cell": {"a": 5.234, "b": 8.061, "c": 8.281, "alpha": 61.58, "beta": 74.49, "gamma": 85.39}, "sites": [["Cu", "1a", 0, 0, 0], ["Am", "2i", 0.0676, 0.2514, 0.5175], ["Te", "2i", 0.4917, 0.7324, 0.1505], ["S", "2i", 0.2563, 0.7472, 0.7561], ["O", "2i", 0.1342, 0.7501, 0.9353], ["O", "2i", 0.1441, 0.5893, 0.7465], ["O", "2i", 0.1943, 0.9212, 0.5925], ["O", "2i", 0.2553, 0.9265, 0.1523], ["O", "2i", 0.2667, 0.5623, 0.3868], ["O", "2i", 0.2683, 0.1848, 0.7644], ["O", "2i", 0.4547, 0.2683, 0.2693]], "relaxed_in": "r²SCAN+U (U = 3 eV on Cu)", "starting_structure": "a guess, made by putting other elements into another crystal's structure, with its cell estimated from like compounds, by learned potentials and a fit to DFT's volumes"}, "ground_state": {"method": "r²SCAN+U", "program": "dft", "energy_above_hull_meV_per_atom": 0, "magnetic_order": "ferrimagnetic", "kind_of_order_is_decided_in_this_method": false}, "notes_on_the_results": {"notes": ["Because of the f moments of Am, none of the figures below is given as a value.", "They are fitted to E = −Σ J e·e over pairs of unit vectors, so a positive J favours parallel spins. There are 13 couplings, out to 6.9 Å, which take in those of longer bonds. Of the couplings, 2 are too small to tell from none, and taken as none. The fit has no separate term for 2 bonds within that reach, the shortest at 6.71 Å, so their couplings are either missing or taken in by others. The fit misses the energies by 0.02 meV per spin, where those energies span 3.1 meV per spin. The spins are Cu 1.0 and Am 6.0 μB, by the orders' net moments. Spin–orbit coupling is left out, and the functional describes the f moments of Am badly, so what follows may be far from the truth. One of the orders lies 0.29 meV per spin below the calculated order.", "The chief couplings in meV, each with the first atom's number of such neighbours and how their spins lie: Cu–Am −0.66 (2 at 3.44 Å, opposed), −0.25 (2 at 5.55 Å, opposed), −0.05 (2 at 5.64 Å, opposed), −0.51 (2 at 5.78 Å, opposed), −0.43 (2 at 6.89 Å, opposed); Am–Am −1.88 (1 at 3.90 Å, parallel), +0.37 (1 at 4.32 Å, parallel), +0.40 (2 at 5.23 Å, parallel), +0.10 (1 at 5.87 Å, parallel), +0.28 (1 at 6.14 Å, parallel); Cu–Cu −0.95 (2 at 5.23 Å, parallel).", "All of one atom's couplings add up to: Cu +1.89, Am +1.56 meV. In such a sum each counts as positive where it favours this order. In the model, parallel spins lie 2.5 meV per spin above this order, with the structure held.", "Cooled in UppASD, the model ends in a spiral or canted state, 0.52 meV per spin below this order. That gain is 38.3% of the cooled state's energy. In that state the Am–Am pairs at 3.90 Å that are parallel in this order have a mean cosine of −1.00, and the Cu–Cu pairs at 5.23 Å that are parallel in this order have a mean cosine of −0.87.", "In a classical Monte Carlo (UppASD) the cooled state orders at 4.1 K, against 12 K in mean field. That state isn't the collinear order that was calculated. The Curie–Weiss temperature is −3.8 K for these classical spins. In a ferrimagnet the Curie–Weiss temperature describes only the susceptibility far above the transition, and says little about the transition itself.", "With the same couplings, quantum spins that all had one S would have mean-field and Curie–Weiss temperatures (S + 1)/S times as large as these classical ones. But the model's moments differ in size, and if the real spins do too, no such factor holds.", "The remaining notes are on the crystal's structure and ground state.", "The magnetic order is undecided, since the lowest states are too close to rank with confidence.", "The gap depends on the order: in r²SCAN+U and on the same k-points, another state, with opposed spins and no net moment, has a gap that is 0.09 eV wider."]}, "run_times": {"this_property": ["r²SCAN+U single point, 23 runs (spin-polarised): from 52 s (21 atoms, 80 k-points) to 3.3 min (42 atoms, 48 k-points) on 16 vCPUs, summing to 49 min.", "UppASD, classical Heisenberg Monte Carlo temperature scan with the model's ground state (3 spins and 17 couplings per cell, supercells of some thousands of spins): 22 s on 16 vCPUs (AMD EPYC).", "Together these used 13 vCPU-hours."]}}